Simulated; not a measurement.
{"formula": "Ca2FeMoO6", "space_group": "C2/m", "property": "band gap", "method": {"name": "HSE06, without phonons or spin–orbit coupling", "program": "dft", "known_error": "In our tests on 44 magnetic insulators of 3d metals, HSE06 missed the measured gap, mostly an edge of absorption, by 0.7 eV on average, and was usually too wide."}, "notes": ["Whether the gap is direct is judged in the zone of the magnetic cell, which is twice as large as the crystal's primitive cell and folds its bands.", "The remaining notes are on the crystal's structure and ground state.", "r²SCAN+U can choose the wrong magnetic order, or give one to a crystal that really has none."], "caution": "The crystal's structure or ground state is in some doubt; see the notes after the results.", "structure": {"cell": {"a": 9.428, "b": 5.53, "c": 5.549, "beta": 125.66}, "sites": [["Ca", "4i", 0.2503, 0, 0.7317], ["Fe", "2a", 0, 0, 0], ["Mo", "2d", 0, 0.5, 0.5], ["O", "4i", 0.2596, 0, 0.1582], ["O", "8j", 0.056, 0.2589, 0.3207]], "relaxed_in": "r²SCAN+U (U = 2.5 eV on Fe and 2.7 eV on Mo)", "starting_structure": "a calculated one from the Alexandria database"}, "values": {"band_gap_eV": 0.99, "gap_type": "indirect", "least_direct_gap_eV": 1.16, "sizes_of_the_largest_moments_within_atomic_spheres_μB": {"Fe": 3.5}}, "measured": ["Measured on Ca2FeMoO6 (P21/c): ordered moment 4 μB (for Fe, neutron diffraction)."], "ground_state": {"method": "r²SCAN+U", "program": "dft", "energy_above_hull_meV_per_atom": 42, "band_gap_eV": 0.71, "magnetic_order": "antiferromagnetic"}, "notes_on_the_results": {"notes": ["The remaining notes are on the crystal's structure and ground state.", "Another structure of this formula, a measured one (COD 4002219) in space group P2_1/c, lies 37 meV per atom below the crystal."]}, "run_times": {"this_property": ["HSE06 single point with band energies, 2 runs (20 atoms, 32 k-points, bands at 1 k-point, spin-polarised): 52 to 60 s each on 16 vCPUs (AMD EPYC).", "PBEsol+U single point, 2 runs (20 atoms, 15 k-points, spin-polarised): 8 to 11 s each on 4 vCPUs (Intel Xeon).", "PBEsol+U search for the lowest filling of the orbitals (20 atoms, 15 k-points, spin-polarised, light settings): 45 s on 4 vCPUs (Intel Xeon).", "Together these used 34 vCPU-minutes."]}}